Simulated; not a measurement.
{"formula": "LaRuGa3", "space_group": "Pm-3m", "property": "relaxed structure and formation energy", "method": {"name": "r²SCAN", "program": "dft", "known_error": "On alloys and other crystals with few anions or none in our tests, it missed measured formation enthalpies by 0.05 eV per atom and volumes by 1.5% on average. Its competing phases and elements may have used any of our builds. Put on one zero, their energies agreed within 0.13 meV per atom in nine of ten, but about one magnetic run in fifty ended in another state."}, "notes": ["A learned potential took the relaxation's first steps, and DFT finished it. No distortion of lower symmetry was looked for, except any that an order of spins or orbitals brings, so the crystal may be unstable against one.", "The hull is built from a list of measured and predicted phases of these elements, in the same method. Most of those were relaxed by a learned potential and then loosely by DFT, which in a few left the potential's cell as it was.", "In our tests the cohesive energies of 22 transition metals missed by 0.4 eV per atom on average, and a compound carries its elements' errors in proportion.", "The states at the Fermi level are averaged over about 0.1 eV.", "A label such as Ga1 counts that element's sites, in the structure's order.", "The formation energy is relative to double hcp La, hcp Ru and α-Ga.", "Our list of phases has no other structure of this formula, so none was compared."], "caution": "Some of these results are doubtful; see the notes after them.", "values": {"formation_energy_eV_per_atom": -0.568, "energy_above_hull_meV_per_atom": 67, "cohesive_energy_eV_per_atom": 4.32, "band_gap_eV": 0.0, "states_at_fermi_level_per_eV_per_atom": 0.49, "unenhanced_sommerfeld_coefficient_mJ_per_K2_per_mol_of_atoms": 1.15, "density_g_per_cm3": 7.85, "volume_Å3_per_atom": 19.01, "magnetic_order": "ferromagnetic", "kind_of_order_is_decided_in_this_method": false, "net_moment_μB_per_formula_unit": 0.08, "dimensions_of_bonding": 3, "is_polar": false, "nearest_neighbours_Å": {"Ga–Ga": 2.65, "Ru–Ga": 2.72, "La–Ga": 3.08}, "neighbours": {"La": "10 Ga (8 at 3.08 and 2 at 3.29 Å) and 4 Ru at 3.29 Å", "Ru": "8 Ga at 2.72 Å and 4 La at 3.29 Å [cuboctahedron]", "Ga1": "6 La at 3.29 Å", "Ga2": "3 Ga at 2.65 Å, 3 Ru at 2.72 Å and 3 La at 3.08 Å"}, "lowest_mixture_of_other_formulas": [{"formula": "LaRuGa2", "space_group": "Pnma", "share_of_atoms": 0.4, "formation_energy_eV_per_atom": -0.643, "structure_is_from": "OQMD"}, {"formula": "LaGa2", "space_group": "P6/mmm", "share_of_atoms": 0.3, "formation_energy_eV_per_atom": -0.819, "structure_is_from": "the Materials Project"}, {"formula": "RuGa2", "space_group": "Fddd", "share_of_atoms": 0.3, "formation_energy_eV_per_atom": -0.439, "structure_is_from": "the Materials Project"}], "energy_above_that_mixture_meV_per_atom": 67}, "structure": {"cell": {"a": 6.582}, "sites": [["La", "3c", 0, 0.5, 0.5], ["Ru", "3d", 0.5, 0, 0], ["Ga", "1b", 0.5, 0.5, 0.5], ["Ga", "8g", 0.2013, 0.2013, 0.2013]], "relaxed_in": "r²SCAN", "before_relaxation": {"source": "a calculated one, made by putting other elements into a structure from the Materials Project or the Crystallography Open Database and relaxing it with the learned potential PET-OMat", "space_group": "Pm-3m", "cell": {"a": 6.622}, "sites": [["La", "3c", 0, 0.5, 0.5], ["Ru", "3d", 0.5, 0, 0], ["Ga", "1b", 0.5, 0.5, 0.5], ["Ga", "8g", 0.2026, 0.2026, 0.2026]]}}, "notes_on_the_results": {"notes": ["Its moments are too faint for the states to be ranked, so the kind of order isn't decided.", "The relaxed crystal is itself among the listed phases, one built by analogy with a form of GdRuGa₃.", "DFT often gives a metal weak moments that the real one lacks, so this one's may not be real."]}, "run_times": {"relaxation_and_ground_state": ["The learned potential PET-MAD, first guess at the structure, which DFT may not use (15 atoms): 6 s on 4 vCPUs (AMD EPYC).", "r²SCAN single point, 7 runs (15 atoms): from 8 s (108 k-points, light settings) to 26 s (108 k-points, spin-polarised, light settings) on 4 vCPUs (AMD EPYC), summing to 1.8 min.", "r²SCAN single point, 3 runs (spin-polarised): from 17 s (15 atoms, 500 k-points) to 20 s (30 atoms, 64 k-points, light settings) on 16 vCPUs (AMD EPYC), summing to 56 s.", "r²SCAN relaxation, 2 runs (15 atoms, 128 k-points, spin-polarised, 5 steps): 18 to 19 s each on 16 vCPUs (AMD EPYC).", "r²SCAN single point with band energies (15 atoms, 500 k-points, bands at 48 k-points, spin-polarised): 22 s on 16 vCPUs (AMD EPYC).", "Together these used 38 vCPU-minutes."]}}